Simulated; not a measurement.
{"formula": "Mg2SnSiAs4", "space_group": "I-4", "property": "point defect", "of": {"defect": "As vacancy"}, "method": {"name": "r²SCAN+rVV10 supercell at one k-point, searched from several starting structures in PBEsol, corrected for its size, and set against HSE06's band edges", "program": "VASP 6.6.1, with our DFT code for the band edges and the permittivity, and pydefect 0.10.1 for the correction", "known_error": "Seven anion vacancies' levels were 0.6 eV from measured ones on average; formation energies were 0.5 eV off for Schottky and Frenkel pairs, nearly all in halides, and a like calculation of neutral oxygen vacancies was 0.8 eV off."}, "notes": ["Charges from +3 to −1 were calculated, in a supercell of 48 atoms whose images lie 11.0 Å apart. There, at one mean-value k-point, away from Γ, VASP relaxed 13 defect structures with PBEsol, and then, with r²SCAN+rVV10, the best at each charge that the defect held. A relaxation stops, often at its first step in the second functional, once it is predicted to gain under 4 meV more in the first or 8 meV in the second, and that gain is counted. One that runs out of steps may have up to 50 meV left. The size correction (after Kumagai and Oba) uses a static permittivity of 11.3 to 11.8 by axis.", "The remaining notes are on the crystal's structure and ground state.", "The gap in r²SCAN+rVV10 is typically 20 to 30% too narrow, by our tests."], "values": {"host_band_gap_eV": 1.89, "stable_charges": [1, 0, -1], "transition_levels": [{"charges": "+1/0", "above_valence_band_eV": 0.79, "below_conduction_band_eV": 1.1}, {"charges": "0/-1", "above_valence_band_eV": 1.04, "below_conduction_band_eV": 0.85}], "formation_energy_with_fermi_level_at_valence_band_top_eV": {"+3": 1.86, "+2": 1.69, "+1": 1.52, "0": 2.31, "-1": 3.36}, "formation_energy_with_fermi_level_in_mid_gap_eV": 2.31, "growth_for_these_energies": {"favours_the_defect": "most", "chemical_potentials_from_elements_at_0_K_eV": {"As": -0.23}, "in_equilibrium_with": ["elemental Sn", "solid MgSnAs₂ from the Materials Project", "solid Mg₃As₂ from the Materials Project"]}, "opposite_growth": {"chemical_potentials_from_elements_at_0_K_eV": {"As": -0.05}, "in_equilibrium_with": ["solid MgSiAs₂ from the Materials Project", "solid MgAs₄ from the Materials Project", "solid SiAs₂ from the Materials Project"], "adds_to_formation_energy_eV": 0.18}, "unpaired_electrons": {"+1": 0, "0": 1, "-1": 0}, "capture_of_a_carrier": {"charge_before": -1, "captures": "hole", "zero_phonon_line_eV": 1.04, "relaxation_energy_eV": 0.32, "mean_phonon_energy_meV": 19, "huang_rhys_factor": 16.5, "classical_barrier_to_nonradiative_capture_eV": 0.41, "emission_peak_if_radiative_eV": 0.72, "emission_width_at_300_K_eV": 0.31}}, "structure": {"cell": {"a": 5.979, "c": 11.294}, "sites": [["Mg", "2a", 0, 0, 0], ["Mg", "2c", 0, 0.5, 0.25], ["Sn", "2b", 0, 0, 0.5], ["Si", "2d", 0, 0.5, 0.75], ["As", "8g", 0.2297, 0.268, 0.8665]], "relaxed_in": "r²SCAN+rVV10", "starting_structure": "a calculated one from the Open Quantum Materials Database"}, "ground_state": {"method": "r²SCAN+rVV10", "program": "our DFT code", "energy_above_hull_meV_per_atom": 3, "magnetic_order": "none"}, "notes_on_the_results": {"notes": ["Aligned by the mean electrostatic potential, HSE06's valence-band top lies 0.19 eV below r²SCAN+rVV10's, and its conduction-band bottom 0.12 eV above r²SCAN+rVV10's, whose gap is 1.58 eV with the supercell's settings. These values leave out spin–orbit coupling, which narrows the ground state's gap by 0.06 eV. Unless it is said below, a deep level stays put while those edges move, so its depth changes by that edge's shift.", "At a charge of +1, its nearest Si (at first 2.35 Å away) moves about 0.55 Å outwards, its 2 nearest Mg (at first 2.59 to 2.63 Å away) move about 0.05 Å inwards, and its nearest Sn (at first 2.61 Å away) moves about 0.5 Å inwards. At a charge of 0, with one unpaired electron and 35% of the atoms' spin on one Si, its nearest Si (at first 2.35 Å away) moves about 0.05 Å outwards, its 2 nearest Mg (at first 2.59 to 2.63 Å away) move by up to 0.3 Å inwards, and its nearest Sn (at first 2.61 Å away) moves about 0.45 Å inwards. At a charge of −1, its nearest Si (at first 2.35 Å away) moves about 0.25 Å inwards, its 2 nearest Mg (at first 2.59 to 2.63 Å away) move by 0.1 to 0.6 Å inwards, and its nearest Sn (at first 2.61 Å away) moves about 0.3 Å inwards.", "At a charge of +3 it or the atoms near it can rearrange, but the best such structure that was found misses being stable by 0.34 eV where it comes nearest: its nearest Si (at first 2.35 Å away) moves about 0.6 Å outwards, its 2 nearest Mg (at first 2.59 to 2.63 Å away) move about 0.4 Å outwards, and its nearest Sn (at first 2.61 Å away) moves about 0.55 Å outwards.", "These energies put the crystal 3 meV per atom above its competing phases of other formulas, which is within the functional's error, so it is taken as level with them, which narrows the chemical potentials' range or fixes them.", "At a charge of −1 the defect can capture a hole from the valence-band top, which frees 1.04 eV. The atoms then move, by 4.6 amu^½ Å in mass-weighted distance, and give 0.32 eV to phonons, so the emission peaks at 0.72 eV. Of that relaxation, 0.03 eV is the correction for the cell's size, mostly for the ions' polarisation beyond it. The motion and its forces are only those within the cell. By the forces that set off that motion, the phonons' mean energy is 19 meV, and so the Huang–Rhys factor is 16. That makes the band 0.19 eV wide at half its height in the cold, and 0.31 eV at 300 K. The two states' parabolas cross 0.41 eV up, which is the classical barrier to capture without light. Any error in HSE06's gap passes into these energies. Stiff modes rule the phonons' mean energy, so the Huang–Rhys factor is a lower bound. In our tests in GaN, this method's emission peaks were 0.15 to 0.9 eV too low."]}, "run_times": {"this_property": ["Our DFT code, r²SCAN single point, 2 runs (8 atoms): 8 s (4×4×4 k-mesh) and 13 s (200 k-points) on 4 vCPUs (AMD EPYC).", "Our DFT code, r²SCAN single point with band energies, 2 runs (8 atoms, 4×4×4 k-mesh): 10 s (bands at 18 k-points) and 19 s (bands at 62 k-points) on 4 vCPUs (AMD EPYC).", "Our DFT code, HSE06 single point with band energies (8 atoms, 4×4×4 k-mesh, bands at 3 k-points): 59 s on 16 vCPUs (AMD EPYC).", "Our DFT code, r²SCAN single point with band energies (8 atoms, 5×5×5 k-mesh, bands at 4 k-points): 9 s on 4 vCPUs (AMD EPYC).", "Our DFT code, r²SCAN DFPT Γ-point phonons, permittivity and Born charges with their ground state (8 atoms, 75 k-points, 7×7×7 k-mesh for the density and further k-points of its own for the field's response): 69 s on 16 vCPUs (AMD EPYC).", "pydefect, finite-size charge corrections, 15 runs: 2 to 3 s each on 4 vCPUs (AMD EPYC), summing to 41 s.", "Its runs, timed or not, include those on the perfect crystal, and any on an element, but not those behind its hull of competing phases."]}}